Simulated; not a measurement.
{"formula": "Ti2IrAu2", "space_group": "Cmmm", "property": "orbital make-up of the electronic states", "method": {"name": "r²SCAN, with Löwdin's projections of the states", "program": "our DFT code", "known_error": "In our tests on 61 crystals, our DFT code and VASP agreed within 0.05 eV on a centre and 1 point on a share nine times in ten, but another choice of orbitals often changes a share by 10 to 60% of itself, and typically moves a centre by 0.1 eV, or by 0.3 for an early metal's d and 0.7 for a metal's p."}, "notes": ["Our DFT code projects the states on free atoms' orbitals, made orthogonal by Löwdin's method, and our own script averages over energy, so counts and shares are approximate.", "A shell's centre is the mean energy of the middle 80% of its filled states, over all its element's atoms, and its marks are the means around their 10% and 90% points. Its count includes its share of the bonds, so a formally empty shell has one too.", "Energies are from the Fermi level, and states are counted down to −12 eV, or −17 for Ti 3d. A shell may have gaps between its marks, so its centre is a mean and needn't be a level. Weight in a distant band can pull a mark far out, and the centre too.", "Densities of states are of both spins, and are converged to about 5%, except beside narrow peaks and in dips. Those at the Fermi level are averaged over about 0.1 eV, so beside a steep edge they take in its tail.", "The rest of the states lies in shells that aren't named, such as most elements' outer s, or in no orbital, as between the atoms. Most metals' empty p shells aren't projected on, so their neighbours' counts and shares take in part of that weight.", "These states are calculated without spin–orbit coupling, which would split Au 5d and Ir 5d.", "The remaining notes are on the crystal's structure and ground state.", "r²SCAN can give a metal moments that are too large, or that the real one lacks, and can choose the wrong order."], "values": {"filled_shells": {"Ti 3d": {"electrons_per_atom": 2.9, "centre_eV": -2.26, "lower_mark_eV": -5.4, "upper_mark_eV": -0.2}, "Ir 5d": {"electrons_per_atom": 7.9, "centre_eV": -3.53, "lower_mark_eV": -5.2, "upper_mark_eV": -1.8}, "Au 5d": {"electrons_per_atom": 9.7, "centre_eV": -4.87, "lower_mark_eV": -6.4, "upper_mark_eV": -3.1}}, "states_at_the_fermi_level_per_eV_per_atom": 0.69, "mean_states_per_eV_per_atom_in_ranges_from_the_fermi_level": {"−1.5 to 0 eV": 0.61, "−0.3 to 0 eV": 0.72, "0 to 0.3 eV": 0.63, "0 to 1.5 eV": 0.89}, "shares_at_the_fermi_level_percent": {"Ti 3d": 64, "Ir 5d": 7, "Au 5d": 7, "the rest": 22}, "states_at_the_fermi_level_per_eV_per_atom_of_its_element": {"Ti 3d": 1.11, "Ir 5d": 0.24, "Au 5d": 0.11}}, "structure": {"cell": {"a": 2.895, "b": 19.839, "c": 2.891}, "sites": [["Ti", "4i", 0, 0.0882, 0], ["Ir", "2c", 0.5, 0, 0.5], ["Au", "4j", 0, 0.3128, 0.5]], "relaxed_in": "r²SCAN", "starting_structure": "a calculated one from the Alexandria database"}, "ground_state": {"method": "r²SCAN", "program": "our DFT code", "energy_above_hull_meV_per_atom": 93, "magnetic_order": "antiferromagnetic"}, "notes_on_the_results": {"notes": ["Within 1.5 eV of the Fermi level the density of states, per eV and atom and averaged over about 0.1 eV, is highest (1.52) at the upper end of that range. Within 1.5 eV of the Fermi level it is lowest (0.50) at −1.45 eV."]}, "run_times": {"this_property": ["Our DFT code, r²SCAN single point with density of states (10 atoms, 432 k-points, 2,116-point k-mesh for the density of states, spin-polarised): 60 s on 16 vCPUs (Intel Xeon)."]}}